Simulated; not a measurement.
{"formula": "Fe6GaAl", "space_group": "P4/mmm", "property": "surface energy and work function", "of": {"face": "(0 0 1)", "terminations": ["FeGa, with 2 Fe at 1.81 Å beneath it as cut", "2 Fe, with FeAl at 1.80 Å beneath it as cut"]}, "method": {"name": "r²SCAN on a slab", "program": "dft", "known_error": "In our r²SCAN tests on four faces of Fe and Ni, work functions were 0.25 to 1.0 eV too low, and Fe's mean surface energy matched measurement; other magnets' are untested."}, "notes": ["The slab was started in the crystal's magnetic order, and no other was tried at the face.", "The surface stress is rough: in our test on one face of a metal, it went from 0.8 to 1.9 N/m with the mesh and the thickness.", "The moments are sizes, for each element's outermost atoms, however deep those lie. Each is within a sphere whose radius is about 0.4 of its atom's shortest bond, so a change in that bond at the face changes the value by that alone.", "The cut breaks 29.9 Fe–Fe (2.57 Å) and 29.9 Fe–Ga (2.57 Å) bonds per nm², for the two new faces together.", "The slab's two sides differ, so its energy and stress are their means, and any pair of numbers is in the order of the terminations.", "The slab is bare and stoichiometric. A learned potential (PET-OMat) chose its cut and starting positions, from which r²SCAN relaxed it, with its middle held. A reconstruction may have been missed, and no other thickness was tried.", "The remaining notes are on the crystal's structure and ground state.", "r²SCAN puts the magnetic metals Cr, Fe and Co too low in energy beside many of their compounds, so one that has been made can seem unstable, most of all where that element is among its competing phases.", "r²SCAN can give a metal moments that are too large, or that the real one lacks, and can choose the wrong order."], "values": {"mean_surface_energy_J_per_m2": 2.21, "work_function_eV": [4.57, 4.59], "mean_tensile_surface_stress_averaged_over_directions_N_per_m": 2.2, "outer_atoms_move_out_from_slab_middle_A": [{"Fe": -0.06, "Ga": 0.1}, {"Fe": -0.03}], "moment_within_spheres_of_topmost_atoms_μB": [{"Fe": 2.86}, {"Fe": 2.99}], "their_moment_within_spheres_in_the_crystal_μB": [{"Fe": 2.6}, {"Fe": 2.59}]}, "structure": {"cell": {"a": 3.658, "c": 7.22}, "sites": [["Fe", "1a", 0, 0, 0], ["Fe", "1b", 0, 0, 0.5], ["Fe", "4i", 0, 0.5, 0.2502], ["Ga", "1c", 0.5, 0.5, 0], ["Al", "1d", 0.5, 0.5, 0.5]], "relaxed_in": "r²SCAN", "starting_structure": "a guess, made by putting other elements into another crystal's structure, and relaxing or resizing it with learned potentials", "slab": {"atoms": 16, "thickness_A": 14.4, "surface_cell": {"a": 3.66, "b": 3.66, "gamma": 90.0}}}, "ground_state": {"method": "r²SCAN", "program": "dft", "energy_above_hull_meV_per_atom": 7, "magnetic_order": "ferromagnetic"}, "run_times": {"this_property": ["The learned potential PET-OMat, first guess at the structure, which DFT may not use (8 atoms): 10 s on 4 vCPUs (AMD EPYC).", "The learned potential PET-OMat, screening and relaxations of candidate slabs, 3 runs (at most 96 atoms): from 24 s (1 face) to 2.4 min (13 faces) on 16 vCPUs (AMD EPYC), summing to 3.4 min.", "r²SCAN relaxation in a fixed cell, 3 runs (spin-polarised, cell with vacuum): from 36 s (16 atoms, 100 k-points, 6 steps) to 91 s (24 atoms, 50 k-points, 6 steps) on 16 vCPUs (AMD EPYC), summing to 3.6 min.", "r²SCAN single point, 6 runs (spin-polarised): from 14 s (8 atoms, 2,025 k-points) to 1.9 min (40 atoms, 77 k-points, cell with vacuum) on 16 vCPUs (AMD EPYC), summing to 5.5 min.", "Together these used 3.4 vCPU-hours.", "These runs were for 3 cuts of its faces together."]}}